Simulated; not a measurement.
{"formula": "CaFeO3", "space_group": "P2_1/c", "property": "magnetic ground state among collinear orders", "method": {"name": "r²SCAN+U (U = 2.5 eV on Fe)", "program": "dft", "known_error": "On oxides and halides with a U in our tests, it told rightly whether a magnet has a net moment or is an antiferromagnet in 158 of 184, missed measured ordered moments by 0.3 μB on average, and gave an order to 10 of 11 that really have none. Its competing phases and elements may have used any of our builds. Put on one zero, their energies agreed within 0.13 meV per atom in nine of ten, but about one magnetic run in fifty ended in another state."}, "notes": ["The moments are spins alone, and a site's is that within a sphere whose radius is about 0.4 of its atom's shortest bond.", "A label such as Fe1 counts that element's sites, in the structure's order.", "The polarisation is averaged over about 0.1 eV.", "The measured crystal that matches it was made under high pressure, and may be only metastable at normal pressure."], "caution": "Some of these results are doubtful; see the notes after them.", "values": {"magnetic_order": "ferromagnetic", "kind_of_order_is_decided_in_this_method": true, "net_moment_μB_per_formula_unit": 4.0, "magnetisation_T": 0.87, "site_moments_μB": {"Fe1": 3.29, "Fe2": 3.65, "O1": 0.07, "O2": 0.07, "O3": 0.07}, "spin_polarisation_at_fermi_level_percent": 100, "whole_band_gap_of_the_insulating_spin_eV": 1.64, "list_of_orders": [{"order": "parallel spins", "energy_meV_per_magnetic_atom": 0}, {"order": "spins opposed in 1/6 of the Fe1–Fe2 pairs at 3.77 Å and 3/10 of the Fe1–Fe1 pairs at 5.32 Å", "energy_meV_per_magnetic_atom": 16.2}, {"order": "spins opposed in 1/6 of the Fe1–Fe2 pairs at 3.77 Å and 2/5 of the Fe1–Fe1 pairs at 5.32 Å", "energy_meV_per_magnetic_atom": 17.7}, {"order": "spins opposed in all of the Fe1–Fe2 pairs at 3.77 Å and none of the Fe1–Fe1 pairs at 5.32 Å", "energy_meV_per_magnetic_atom": 296}]}, "structure": {"cell": {"a": 5.311, "b": 5.363, "c": 9.204, "beta": 125.19}, "sites": [["Ca", "4e", 0.2421, 0.0401, 0.75], ["Fe", "2a", 0, 0, 0], ["Fe", "2d", 0.5, 0, 0.5], ["O", "4e", 0.1724, 0.2157, 0.4632], ["O", "4e", 0.2478, 0.7102, 0.4634], ["O", "4e", 0.3171, 0.0139, 0.247]], "relaxed_in": "r²SCAN+U (U = 2.5 eV on Fe)", "starting_structure": "a calculated one from the Materials Project"}, "measured": ["The measured magnetic order is antiferromagnetic, in an incommensurate pattern, at 15 K, by neutron diffraction, on a powder (Woodward et al., Physical Review B, 2000).", "The measured ordered moment of its Fe atoms is 3.5 μB, the larger of two Fe moments, in a spiral model, at 15 K, by neutron diffraction, on a powder (Woodward et al., Physical Review B, 2000).", "A real order can be non-collinear, or repeat over a longer distance than any of the few arrangements that are calculated.", "An ordered moment that is measured by neutrons includes the orbital part, and in an antiferromagnet is lowered by zero-point fluctuations of the spins, while a calculated one is the spin within a sphere."], "ground_state": {"method": "r²SCAN+U", "program": "dft", "energy_above_hull_meV_per_atom": 0}, "notes_on_the_results": {"notes": ["By their coarse meshes of k-points, the list's energies can be several meV off.", "In r²SCAN the crystal comes out antiferromagnetic instead.", "The crystal's structure is within 0.1 Å of space group Pnma.", "The pairs that O bridges at over 140° are Fe–O–Fe at 3.77 Å (156 to 157°).", "This is the lowest state found from 21 collinear starts. The list's distances and energies, per Fe, are from rougher runs with fewer k-points, on the structure relaxed from parallel spins. With the two compared states relaxed and with the full k-points, the best other state lies 13.9 meV per Fe higher. The best other state turns over less often than the simplest orders do, as with two layers up and two down, or unevenly, as with one spin in four. Against parallel spins, the lowest of the simplest lies at +79 meV per Fe in the rougher runs. The list leaves out further states, from +41 up.", "The electrons with a U may settle in several states, and this is the lowest that a search found in this cell.", "It is a half-metal, with its gap in the minority spin.", "The crystal comes out as a metal with its U, which suits insulators: a U favours moments, and an order of charges or orbitals that would open a gap can be missed."]}}